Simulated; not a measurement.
{"molecule": "Sn(tBu)", "what": "The cross section and rate for the ionisation of (tert-butyl)tin by electrons, with its polarisability, in the gas", "formula": "C4H9Sn", "ligands": {"tBu": "tert-butyl"}, "about": "Each species is calculated as one molecule in vacuum, in its lowest form found. Molecules are chosen to fill series, and some have never been made.", "series": ["The ions of M(tBu), in the gas", "The ions of SnX, in the gas", "The ions of SnHₙ(tBu), in the gas", "The ions of SnMeₙ(tBu), in the gas", "The ions of Sn(tBu)(NMe2)ₙ, in the gas"], "method": {"structure": "The lowest form found of the neutral, a doublet, from starts that the learned potential OrbMol-v2 proposed. It was relaxed in ωB97X-D3(BJ), in PySCF.", "cross_section": "The binary-encounter-Bethe (BEB) model of Kim and Rudd (Phys. Rev. A 50, 3954), a formula with no fitted constant, on the binding and kinetic energies of Hartree–Fock orbitals from PySCF 2.15.1. Those are in def2-TZVP. The level with the largest share (95%) of the orbital that ωB97X-D3(BJ)'s ion lacks is moved to ωB97M-V's vertical ionisation energy, as is any that lies above that, and the others keep Hartree–Fock's energies, which are often too deep. The rates depend strongly on those levels, so they're rougher than the peak. It's the total over all the ions that a collision gives, but leaves out excitation followed by autoionisation. Orbitals of like energies are listed together. Atoms beyond Ne have that basis uncontracted, and SBKJC core potentials, after Huo and Kim (Chem. Phys. Lett. 319, 576). Ionisation from those cores is left out.", "on_G₀W₀'s_levels": "The same sum, on ωB97X-D3(BJ)'s orbitals in that basis, with their binding energies from PySCF's G₀W₀ (density-fitted, by analytic continuation), and with no level moved. Each estimates a band of the photoelectron spectrum, without spin–orbit coupling, though beyond about 20 eV a real band often breaks up into satellites. Levels that DFT puts deeper than 40 eV only keep DFT's energies, and are marked so. A level's make-up is Löwdin's, in the free atoms' orbitals. Each spin has levels of its own, which only roughly stand for the ion's multiplets.", "dipole_and_polarisability": "ωB97M-V without its VV10 term, in PySCF, with all electrons in x2c-TZVPPall and diffuse functions. The polarisability is the electronic part alone, from the dipole in small static fields."}, "checks_against_measurements": ["On 13 measured peak cross sections of main-group molecules (etchants, CO2 and halides of Si, Ga, Ge and Sn), BEB on Hartree–Fock's levels is off by a mean of 1.54 Å² (20.6%), and it misses the limits that were set beforehand (20% in values, 50% in their differences, and 85% of those with the right sign). Its mean signed error is -9.8%, and its largest is 3.71 Å². Its differences between related molecules are 38% off, and 10 of the 11 that are clearly not zero have the right sign. On those 13, BEB on G₀W₀'s levels is off by 22.7%, and misses the limits too. On 7 more (alcohols, oxides of nitrogen and C2H2), which are too few to judge, the two are off by 12.5% and 20.6%, or 16.1% and 19.5% with a rough value for SiMe4.", "The rates, and the cross sections away from the peak, aren't checked.", "On 240 measured photoelectron bands up to 20 eV, of 50 small closed-shell molecules with no metal (matched in order), G₀W₀ is off by a mean of 0.24 eV (1.6%) and at most 1.0 eV, which passes the limit of 3% that was set beforehand. On 58 measured first bands of closed shells, many with heavy atoms, G₀W₀ is off by a mean of 0.15 eV (1.3%) and at most 0.5 eV, which passes the limit of 3% that was set beforehand. Radicals' aren't checked.", "On 16 measured polarisabilities (of hydrides, halides, three metallocenes and OsO4), ωB97M-V is off by a mean of 0.31 Å³ (3.6%), which passes the limit of 6% that was set beforehand, as do its trends. It had no case like this one, so this counts as unchecked."], "vertical_ionisation_energy_eV": {"ωB97M-V": 6.56, "PBE0-D3(BJ)": 6.58, "r²SCAN-D4": 6.69, "B2GP-PLYP-D3(BJ)": 6.54, "CCSD(T)": 6.6}, "Hartree–Fock_orbitals_[binding_eV,kinetic_eV,electrons]": [[6.8, 9.2, 1, "moved to the ionisation energy"], [8.1, 21.0, 1], [8.4, 22.7, 1], [12.6, 27.6, 1], [12.7, 34.1, 3], [12.8, 22.3, 1], [13.9, 16.0, 1], [14.0, 28.2, 2], [14.6, 26.5, 4], [16.1, 25.6, 4], [17.2, 20.6, 2], [20.2, 32.9, 2], [25.3, 34.6, 4], [29.2, 34.0, 2], [305.3, 435.9, 8]], "BEB_cross_section_Å²": {"8 eV": 0.513, "10 eV": 1.61, "12 eV": 2.58, "15 eV": 4.24, "20 eV": 7.69, "30 eV": 12.3, "50 eV": 15.4, "70 eV": 15.7, "100 eV": 14.7, "200 eV": 11.2, "500 eV": 6.34, "1000 eV": 3.79}, "its_peak": {"eV": 63, "Å²": 15.7}, "BEB_rate_coefficient_for_Maxwellian_electrons_m³_per_s": {"kT = 2 eV": {"value": 1.7e-15, "with_the_methods'_highest_and_lowest_ionisation_energies": [1.6e-15, 1.7e-15]}, "kT = 3 eV": {"value": 7.9e-15, "with_the_methods'_highest_and_lowest_ionisation_energies": [7.6e-15, 8e-15]}, "kT = 5 eV": {"value": 3.4e-14, "with_the_methods'_highest_and_lowest_ionisation_energies": [3.3e-14, 3.4e-14]}, "kT = 10 eV": {"value": 1.4e-13, "with_the_methods'_highest_and_lowest_ionisation_energies": [1.3e-13, 1.4e-13]}}, "on_G₀W₀'s_levels": {"G₀W₀_levels_[binding_eV,kinetic_eV,electrons,make-up]": [[6.6, 9.6, 1, "96% Sn 5p"], [8.0, 23.3, 1, "40% C 2p, 33% Sn 5p"], [8.2, 24.1, 1, "43% C 2p, 32% Sn 5p"], [11.8, 34.7, 4, "75% C 2p, 22% H 1s"], [12.5, 15.9, 1, "62% Sn 5s, 20% C 2p"], [13.2, 17.4, 1, "54% Sn 5s, 24% C 2p"], [13.2, 28.9, 2, "56% C 2p, 42% H 1s"], [13.7, 26.8, 4, "60% C 2p, 36% H 1s"], [15.0, 26.2, 4, "68% C 2p, 28% H 1s"], [15.8, 20.7, 2, "62% C 2p"], [18.0, 32.8, 2, "40% C 2p, 29% C 2s"], [22.2, 35.4, 4, "48% C 2s, 34% H 1s"], [25.1, 34.6, 2, "65% C 2s"], [279.4, 435.5, 8, "99% C 1s", "DFT's"]], "BEB_cross_section_Å²": {"8 eV": 0.479, "10 eV": 1.59, "12 eV": 2.58, "15 eV": 4.68, "20 eV": 8.67, "30 eV": 13.7, "50 eV": 17.0, "70 eV": 17.2, "100 eV": 16.1, "200 eV": 12.1, "500 eV": 6.85, "1000 eV": 4.09}, "its_peak": {"eV": 62, "Å²": 17.3}, "BEB_rate_coefficient_for_Maxwellian_electrons_m³_per_s": {"kT = 2 eV": 1.7e-15, "kT = 3 eV": 8.4e-15, "kT = 5 eV": 3.7e-14, "kT = 10 eV": 1.5e-13}, "agreement": "Its first level, at 6.61 eV, is 2% above ωB97M-V's vertical ionisation energy without its spin–orbit shift. Its peak is 10% above that on Hartree–Fock's levels, and its rate at kT = 3 eV is 6% above theirs."}, "in_ωB97M-V": {"dipole_moment_D": 0.49, "mean_polarisability_Å³": 15.6}, "atoms_in_ωB97X-D3(BJ)_Å": "Sn 0.000 0.000 0.000; C 1.072 -0.510 -2.875; C 0.851 0.662 -1.915; C 2.151 1.446 -1.719; C -0.249 1.587 -2.454; H 0.146 -1.085 -3.040; H 1.423 -0.150 -3.862; H 1.835 -1.212 -2.496; H 2.015 2.302 -1.038; H 2.522 1.843 -2.684; H 2.952 0.813 -1.299; H -0.438 2.443 -1.781; H -1.205 1.054 -2.603; H 0.037 2.011 -3.436", "run_times": ["ωB97X-D3(BJ) relaxations of a neutral species, with its vibrations, and its single points in four functionals and with spin–orbit coupling, and its ions at that structure, its Hartree–Fock orbitals and its dipole in small fields, in PySCF (14 atoms): 718 s on 8 vCPUs (AMD EPYC).", "ωB97X-D3(BJ) single points of a neutral and its cation, with the neutral's Hartree–Fock orbitals and G0W0 levels, in PySCF (14 atoms): 62 s on 4 vCPUs (Intel Xeon)."]}